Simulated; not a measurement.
{"formula": "La2ScPt4Sn3", "space_group": "P-4m2", "property": "Mössbauer parameters", "of": {"nucleus": "119Sn"}, "method": {"name": "r²SCAN", "program": "dft", "known_error": "In our tests its isomer shifts missed 27 measured ones by 0.12 mm/s on average, and its splittings were typically a quarter off, and too large for tin(II)."}, "notes": ["The parameters are for atoms at rest. Velocities are for the γ ray of 23.87 keV. The splitting has the sign of eQVzz, for the excited level's tabulated quadrupole moment Q of −132 mb (Stone, IAEA, INDC(NDS)-0833, 2021). A site's number counts its element's sites in the structure's order.", "The isomer shift is against CaSnO₃ or SnO₂, from the density at the nucleus by a straight line that is fitted to the measured shifts of 27 sites. How well it ranks similar crystals hasn't been tested.", "Spin–orbit coupling is left out, which can move the gradients at and beside Pt and Sn. In our tests it moved some heavy elements' by next to nothing, and Bi's in Bi₂Se₃ by over half."], "structure": {"cell": {"a": 4.587, "c": 10.828}, "sites": [["La", "2g", 0, 0.5, 0.2661], ["Sc", "1a", 0, 0, 0], ["Pt", "1c", 0.5, 0.5, 0.5], ["Pt", "1d", 0, 0, 0.5], ["Pt", "2g", 0, 0.5, 0.867], ["Sn", "1b", 0.5, 0.5, 0], ["Sn", "2g", 0, 0.5, 0.6269]], "relaxed_in": "r²SCAN", "starting_structure": "a calculated one from the Alexandria database"}, "values": {"sites": {"Sn1": {"isomer_shift_mm_per_s": 1.44, "quadrupole_splitting_mm_per_s": -0.5, "Vzz_1e21_V_per_m2": 5.97, "asymmetry": 0, "Vzz_axis": "along c"}, "Sn2": {"isomer_shift_mm_per_s": 1.56, "quadrupole_splitting_mm_per_s": 0.16, "Vzz_1e21_V_per_m2": -1.89, "asymmetry": 0.26, "Vzz_axis": "along c (towards a neighbouring Pt)"}}, "mean_isomer_shift_mm_per_s": 1.52}, "ground_state": {"method": "r²SCAN", "program": "dft", "energy_above_hull_meV_per_atom": 73, "magnetic_order": "none"}, "notes_on_the_results": {"notes": ["By Löwdin's projections, Sn1's valence shell holds 1.39 s and 3.17 p electrons, of which the p orbital along the axis of Vzz holds 1.00 electrons, and the two across it 1.09 each on average; Sn2's valence shell holds 1.38 s and 2.92 p electrons, of which the p orbital along the axis of Vzz holds 0.96 electrons, and the two across it 0.98 each on average. These counts move charge from anions to cations, so they compare only between sites with like neighbours, and to about 0.03 electron. In our tests an imbalance of under 0.2 electron followed the gradient poorly. In a few test crystals an s electron was worth about +3.6 mm/s of shift, and a p electron −0.4."]}, "run_times": {"this_property": ["r²SCAN single point with electric field gradients (10 atoms, 1,690 k-points): 50 s on 16 vCPUs (Intel Xeon).", "r²SCAN single point with electric field gradients (10 atoms, 784 k-points): 38 s on 4 vCPUs (AMD EPYC).", "r²SCAN single point (10 atoms, 384 k-points): 74 s on 4 vCPUs (Intel Xeon).", "Together these used 21 vCPU-minutes."]}}